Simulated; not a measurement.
{"formula": "RaVF6", "space_group": "C2/m", "property": "magnetic ordering temperature, exchange couplings and magnons", "method": {"name": "r²SCAN+U (U = 1 eV on V) fit to collinear orders' energies, with a classical Monte Carlo", "program": "The DFT code and UppASD 6.0.2", "known_error": "On oxides and fluorides with a U it was mostly too low, and came within a quarter of the measured ordering temperature for 7 of 9 in our first test but only 1 of 11 in a second, where it gave 0.1 to 2 times the measured one, and it was far too high for a ferromagnetic iodide."}, "notes": ["These values belong to the calculated collinear order, which may well not be the real one, and another order would have others.", "The couplings are from the energies of collinear orders, with the relaxed crystal held. 20 runs were made, in cells of up to 32 atoms. The k-meshes have 18 to 48 points.", "The model leaves out anisotropy, which can hold a collinear order against a small gain.", "The Curie–Weiss temperature is much rougher than an ordering temperature, and can have the wrong sign where couplings compete.", "A coupling's neighbours are the number of such pairs that an atom of its first site has, on average.", "With the same couplings, quantum spins S would have mean-field and Curie–Weiss temperatures (S + 1)/S times as large as these classical ones.", "With a U the couplings and magnons may still be too strong. Classical spins order too low, which can hide that in the temperature.", "The values leave out spin–orbit coupling.", "The remaining notes are on the crystal's structure and ground state.", "Nearly all the compounds of Ra from which the hull is built are copies of like elements' compounds, so a missing competing phase is likelier than usual.", "In our tests on five chlorides and bromides, the gap in r²SCAN with a U was up to 1.5 eV too narrow. We have tested no fluoride, whose gap may be several eV too narrow.", "r²SCAN+U can choose the wrong magnetic order, or give one to a crystal that really has none.", "A U can give moments to a compound with one d electron that really has none, as it does the metal SrVO₃, and VO₂, whose ions really pair.", "With a U, an order of the d orbitals can distort a crystal far more than it really does."], "caution": "Some of these results are doubtful; see the notes after them.", "structure": {"cell": {"a": 6.563, "b": 7.573, "c": 4.913, "beta": 102.5}, "sites": [["Ra", "2a", 0, 0, 0], ["V", "2d", 0, 0.5, 0.5], ["F", "4i", 0.2338, 0, 0.5776], ["F", "8j", 0.0918, 0.3286, 0.7628]], "relaxed_in": "r²SCAN+U (U = 1 eV on V)", "starting_structure": "a calculated one, made by putting other elements into a structure from the Materials Project or the Crystallography Open Database, with its cell estimated from like compounds, by learned potentials and a fit to DFT's volumes"}, "values": {"curie_temperature_K": null, "mean_field_temperature_K": null, "curie_weiss_temperature_K": 0.58, "model_keeps_the_order": false, "magnon_bandwidth_meV": null, "mean_spins_with_what_they_induce_μB": {"V": 1.0}, "chief_couplings": [{"pair": "V–V", "distance_Å": 4.91, "neighbours": 2, "J_meV": 0.1}, {"pair": "V–V", "distance_Å": 5.01, "neighbours": 4, "J_meV": -0.02}, {"pair": "V–V", "distance_Å": 6.5, "neighbours": 4, "J_meV": 0.0}, {"pair": "V–V", "distance_Å": 6.56, "neighbours": 2, "J_meV": 0.01}, {"pair": "V–V", "distance_Å": 7.3, "neighbours": 2, "J_meV": 0.0}, {"pair": "V–V", "distance_Å": 7.5, "neighbours": 4, "J_meV": 0.0}]}, "ground_state": {"method": "r²SCAN+U", "program": "dft", "energy_above_hull_meV_per_atom": 0, "magnetic_order": "ferromagnetic", "kind_of_order_is_decided_in_this_method": false}, "notes_on_the_results": {"notes": ["They are fitted to E = −Σ J e·e over pairs of unit vectors, so a positive J favours parallel spins. There are 7 couplings, out to 7.6 Å, which take in those of longer bonds. Of the couplings, 1 is too small to tell from none, and taken as none. The fit misses the energies by 0.00 meV per spin, where those energies span 0.29 meV per spin. One of the orders lies 0.07 meV per spin below the calculated order.", "All of one atom's couplings add up to: V +0.15 meV.", "Cooled in UppASD, the model ends in another collinear order, 0.07 meV per spin below this order. That gain is 49.7% of the cooled state's energy. In that state the V–V pairs at 5.01 Å that are parallel in this order have a mean cosine of −1.00, and the V–V pairs at 6.50 Å that are parallel in this order have a mean cosine of −1.00.", "In a classical Monte Carlo (UppASD) the cooled state orders at 0.72 K, against 1.2 K in mean field. Since that state isn't the collinear order that was calculated, neither of its temperatures is given as a value.", "The remaining notes are on the crystal's structure and ground state.", "The crystal's structure is within 0.1 Å of space group R-3m.", "The crystal's relaxation began in space group R-3m with 8 atoms in the primitive cell, and didn't keep that symmetry.", "The magnetic order is undecided, since the lowest states are too close to rank with confidence.", "The gap depends on the order: in r²SCAN+U and on the same k-points, another state, with opposed spins and no net moment, has a gap that is 0.09 eV wider."]}, "run_times": {"this_property": ["r²SCAN+U single point, 6 runs (16 atoms, spin-polarised): from 17 s (36 k-points) to 27 s (45 k-points) on 4 vCPUs (AMD EPYC), summing to 2.2 min.", "r²SCAN+U single point, 14 runs (spin-polarised): from 8 s (16 atoms, 40 k-points) to 60 s (32 atoms, 30 k-points) on 16 vCPUs, summing to 6.9 min.", "UppASD, classical Heisenberg Monte Carlo temperature scan with the model's ground state (1 spin and 9 couplings per cell, supercells of some thousands of spins): 24 s on 16 vCPUs (AMD EPYC).", "Together these used 2.1 vCPU-hours."]}}